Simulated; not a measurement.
{"formula": "ThO2", "space_group": "Fm-3m", "property": "relaxed structure and ground state", "method": {"name": "optB88-vdW", "program": "VASP 6.6.1", "in_general": "The crystal is relaxed with density functional theory in VASP, a plane-wave PAW code, using optB88-vdW, a nonlocal van der Waals functional, with spin. DFT starts from a learned potential's guess (PET-MAD or PET-OMat) where that lies near the starting structure, and from the starting structure too where the guess goes far. A few collinear magnetic orders are tried wherever a moment survives, and the relaxation keeps the starting symmetry unless such an order lowers it. All this is at 0 K, for perfectly ordered crystals, without zero-point energy, spin–orbit coupling or a Hubbard U. VASP gives the energies, forces and stresses, and our own optimiser moves the atoms and the cell, with the stress corrected for the finite cutoff."}, "notes": ["Thorium has no stable isotope, so this crystal is radioactive."], "values": {"volume_Å3_per_atom": 14.77, "density_g_per_cm3": 9.89, "formation_energy_eV_per_atom": -4.194, "band_gap_eV": 4.45, "least_direct_gap_eV": 4.52, "magnetic_order": "none"}, "structure": {"cell": {"a": 5.617}, "sites": [["Th", "4a", 0, 0, 0], ["O", "8c", 0.25, 0.25, 0.25]], "relaxed_in": "optB88-vdW", "starting_structure": "a measured one from the Crystallography Open Database", "before_relaxation": {"space_group": "Fm-3m", "cell": {"a": 5.592}, "sites": [["Th", "4a", 0, 0, 0], ["O", "8c", 0.25, 0.25, 0.25]]}}, "measured": ["Measured at an unlisted temperature: a = 5.592 Å (Hund and Dürrwächter, Zeitschrift für anorganische und allgemeine Chemie 265, 67, 1951; COD 1541590). The relaxed volume is 1.4% larger."], "notes_on_the_results": {"notes": ["Relaxed ThO₂: space group Fm-3m, 3 atoms in the primitive cell, 14.77 Å³ per atom, 9.89 g/cm³", "Neighbours: Th has 8 O at 2.43 Å [ThO₈ cube]. O has 4 Th at 2.43 Å. The shortest Th–Th distance is 3.97 Å.", "Formation energy: −4.194 eV per atom, from fcc Th (space group Fm-3m) and O₂ molecules.", "Magnetism: no moments survive from a start with parallel spins.", "Band gap (optB88-vdW): 4.45 eV, indirect, from a point near k = (0.53, 0.53, 0) to a point near k = (0.66, 0.66, 0.01). At their nearest, the two edges' k-points lie 0.22 Å⁻¹ apart. The least direct gap is 4.52 eV, at a point near k = (0.6, 0.6, 0). Here k is in the reciprocal axes of the conventional cell."]}, "run_times": {"this_calculation": ["VASP, optB88-vdW single point, 2 runs (3 atoms): 12 s (432 k-points) and 14 s (5×5×5 k-mesh, spin-polarised, light settings) on 16 vCPUs.", "The learned potential PET-OMat, finite-difference Hessian to precondition DFT's relaxation (3 atoms): 7 s on 4 vCPUs (Intel Xeon).", "VASP, optB88-vdW relaxation (3 atoms, 5×5×5 k-mesh, 3 steps): 30 s on 16 vCPUs (Intel Xeon).", "VASP, optB88-vdW single point with band energies (3 atoms, 6×6×6 k-mesh, bands at 121 k-points): 21 s on 16 vCPUs (AMD EPYC).", "Together these used 21 vCPU-minutes."]}}